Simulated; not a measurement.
{"material": "ZrO2 with Si on 6.25% of the cation sites, with the dopants in quasi-random arrangement 3, stress-free", "series": ["ZrO2 with 2 Si on cation sites, in a cell of 32 formula units, stress-free: the dopants' arrangement changes", "ZrO2 with 2 X on cation sites, in a cell of 32 formula units, with the dopants in quasi-random arrangement 3, stress-free: the element X changes", "ZrO2 with n Si on cation sites, in a cell of 32 formula units, with the dopants in quasi-random arrangement 3, stress-free: the number n changes"], "method": "Plane-wave PAW DFT in our DFT code, with static nuclei, in a neutral periodic cell of 32 formula units, Zr30Si2O64. Structures were searched with the learned potential PET-MAD, which also proposed the steps, and relaxed on r²SCAN+rVV10's forces at the k-point (¼, ¼, ¼). Values in r²SCAN, PBEsol and LDA are each relaxed again in that functional, on its own lattice, and HSE06's are single points on the r²SCAN+rVV10 structures. Energies, gaps and charges are taken on four k-points that include Γ, after a search for lower electronic states, which also tries spin in the main method, and in the others if the gap is narrow. A gap is between the last filled and the first empty level there, a defect's included. The smooth cutoff is centred at 570 eV, or 510 eV in HSE06. The cell's edges are free and its angles held, but for the monoclinic phase's own. The polar phase's long axis is a, its polar and spacer layers alternate along b, and its polar axis is c. Space groups are those of the pure oxides. Each phase was tested for a plateau by relaxing its atoms further, towards 0.001 eV/Å, and then its cell if they moved, and any fall of over 0.5 meV per formula unit was kept. The cations are in one fixed quasi-random arrangement. Coordinations are Hoppe's effective ones, with their weighted bond lengths. The search for the tetragonal phase leans against forms in which Hf and Zr lose their eighth bond, and of two searches for a sevenfold phase, one that keeps it whole is preferred to one that half collapses. Two cells' levels are lined up by the mean electrostatic potential at their O atoms. There is no vibrational, surface or interface energy.", "known_errors": ["The checks against measurements give mean differences, for r²SCAN+rVV10 unless another method is named. Our marks were set beforehand. A value's is in brackets, and changes between compositions or stresses have to be within 50% of their size, with 80% going the right way.", "The polar phase's lattice constants, against measured ones of HfO2 with Ce, Y or Zr and of ZrO2: 0.6% off on 16 values (mark 1%). This met our marks.", "The HSE06 gap, against a film of Hf0.5Zr0.5O2: 6% too high on 1 value (mark 10%). This met our marks.", "The tetragonal phase's energy over the monoclinic's at 0 K, against the heats of that change in hot HfO2 and ZrO2: 28% too high on 2 values (mark 30%); the change is 98% off. This missed our marks.", "Whether the dopants with which one lab found a high remanent polarisation (Y, La, Sr, Ba, Nd, Sm and Er) favour polar over monoclinic HfO2, at 6.25%, more than those with a low one (Al, Ga, In, Mg, Co and Ni): 42 of 42 pairs go the right way. This met our marks. The order within either group wasn't tested.", "Which way HfO2's phases move with more Y, Sr, Ba, Mg or Ce, against experiment: 5 of 6 go the right way. This met our marks. The wrong one is Mg's.", "Other dopants weren't checked, nor the effects of vacancies or strain.", "VASP's r²SCAN+rVV10 differs by 6% on 23 energies (of 36 meV per formula unit on average).", "In undoped crystals, on 33 energies (of 47 meV per formula unit on average), the differences from the RPA are 6% for r²SCAN+rVV10, 33% for r²SCAN, 13% for PBEsol, 35% for LDA and 50% for HSE06.", "A doped cell's stress-free phases are searched twice, the second time harder. So a lower form may remain.", "Another quasi-random arrangement of the dopants changed 84 energies between phases by 24% on average, and 28 meV per formula unit at most."], "energy_over_the_polar_phase_meV_per_formula_unit": {"monoclinic (P2₁/c)": {"r²SCAN+rVV10": -24.9, "r²SCAN": -46.8, "PBEsol": -38.6, "LDA": -20.3, "HSE06": -63.3, "methods_agree_on_the_sign": "yes"}, "antipolar orthorhombic (Pbca)": {"r²SCAN+rVV10": 12.9, "r²SCAN": 11.1, "PBEsol": 17.7, "LDA": 20.4, "HSE06": 11.8, "methods_agree_on_the_sign": "yes"}, "tetragonal (P4₂/nmc)": {"r²SCAN+rVV10": -48.0, "r²SCAN": -47.0, "PBEsol": -38.7, "LDA": -50.6, "HSE06": -45.6, "methods_agree_on_the_sign": "yes"}}, "lowest_of_these": {"r²SCAN+rVV10": "tetragonal", "r²SCAN": "tetragonal or monoclinic (within 2 meV)", "PBEsol": "tetragonal or monoclinic (within 2 meV)", "LDA": "tetragonal", "HSE06": "monoclinic"}, "changes": {"from": "ZrO2 with Si on 6.25% of the cation sites, stress-free", "the polar phase's own energy, in meV per formula unit": {"r²SCAN+rVV10": 6.6, "r²SCAN": 12.0, "PBEsol": 5.5, "LDA": 0.9, "HSE06": 14.1, "methods_agree_on_the_sign": "too close to tell"}, "the monoclinic (P2₁/c) phase's energy over the polar phase's, in meV per formula unit": {"r²SCAN+rVV10": 2.9, "r²SCAN": -3.4, "PBEsol": 2.9, "LDA": 8.8, "HSE06": -6.1, "methods_agree_on_the_sign": "no"}, "the antipolar orthorhombic (Pbca) phase's energy over the polar phase's, in meV per formula unit": {"r²SCAN+rVV10": -9.7, "r²SCAN": -21.3, "PBEsol": -3.6, "LDA": 6.7, "HSE06": -25.3, "methods_agree_on_the_sign": "no"}, "the tetragonal (P4₂/nmc) phase's energy over the polar phase's, in meV per formula unit": {"r²SCAN+rVV10": -6.6, "r²SCAN": -12.0, "PBEsol": -5.5, "LDA": -0.9, "HSE06": -14.1, "methods_agree_on_the_sign": "too close to tell"}, "the polar phase's gap, in eV": {"r²SCAN+rVV10": -0.05, "r²SCAN": -0.1, "PBEsol": -0.05, "LDA": -0.03, "HSE06": -0.04, "methods_agree_on_the_sign": "too close to tell"}, "the polar phase's last filled and first empty levels, in eV": {"HSE06": [0.04, 0.0]}}, "phases": {"polar orthorhombic (Pca2₁)": {"search": "PET-MAD relaxed 83 starts, of which 81 kept this phase, and r²SCAN+rVV10 refined 7.", "r²SCAN+rVV10": {"a_b_c_A": [5.258, 5.02, 5.079], "volume_per_cation_site_A3": 33.51, "by_element": {"Si": {"coordination": 4.6, "bond_A": 1.752, "bader_charge_e": 3.28}, "Zr": {"coordination": 6.6, "bond_A": 2.141, "bader_charge_e": 2.69}, "O": {"coordination": 3.1, "bond_A": 2.09, "bader_charge_e": -1.36}}, "mean_anion_shifts_from_fluorite_A": {"tetragonal_along_a": 0.357, "polar_along_c": 0.258, "antipolar_along_c": 0.325}, "rms_shift_from_the_pure_phase_A": 0.18}, "r²SCAN": {"a_b_c_A": [5.275, 5.032, 5.095]}, "PBEsol": {"a_b_c_A": [5.245, 5.012, 5.066]}, "LDA": {"a_b_c_A": [5.2, 4.978, 5.025]}, "gap_eV": {"r²SCAN+rVV10": 4.24, "r²SCAN": 4.23, "PBEsol": 3.73, "LDA": 3.74, "HSE06": 5.39}}, "monoclinic (P2₁/c)": {"search": "PET-MAD relaxed 83 starts, of which 83 kept this phase, and r²SCAN+rVV10 refined 5.", "r²SCAN+rVV10": {"a_b_c_A": [5.365, 5.143, 5.164], "angles_deg": [90.0, 90.0, 99.1], "volume_per_cation_site_A3": 35.17, "by_element": {"Si": {"coordination": 4.0, "bond_A": 1.663, "bader_charge_e": 3.29}, "Zr": {"coordination": 6.5, "bond_A": 2.133, "bader_charge_e": 2.68}, "O": {"coordination": 3.0, "bond_A": 2.076, "bader_charge_e": -1.36}}}, "r²SCAN": {"a_b_c_A": [5.38, 5.158, 5.176], "angles_deg": [90.0, 90.0, 99.2]}, "PBEsol": {"a_b_c_A": [5.344, 5.131, 5.167], "angles_deg": [90.0, 90.0, 99.5]}, "LDA": {"a_b_c_A": [5.294, 5.089, 5.133], "angles_deg": [90.0, 90.0, 99.4]}, "gap_eV": {"r²SCAN+rVV10": 4.34, "r²SCAN": 4.35, "PBEsol": 3.75, "LDA": 3.72, "HSE06": 5.44}, "last_filled_and_first_empty_levels'_shifts_from_the_polar_phase_eV": {"HSE06": [-0.08, -0.02]}}, "antipolar orthorhombic (Pbca)": {"search": "PET-MAD relaxed 91 starts, of which 91 kept this phase, and r²SCAN+rVV10 refined 6.", "r²SCAN+rVV10": {"a_b_c_A": [5.263, 5.032, 5.086], "volume_per_cation_site_A3": 33.67, "by_element": {"Si": {"coordination": 4.0, "bond_A": 1.669, "bader_charge_e": 3.29}, "Zr": {"coordination": 6.7, "bond_A": 2.143, "bader_charge_e": 2.69}, "O": {"coordination": 3.1, "bond_A": 2.081, "bader_charge_e": -1.36}}}, "r²SCAN": {"a_b_c_A": [5.275, 5.046, 5.1]}, "PBEsol": {"a_b_c_A": [5.25, 5.022, 5.074]}, "LDA": {"a_b_c_A": [5.209, 4.983, 5.033]}, "gap_eV": {"r²SCAN+rVV10": 4.04, "r²SCAN": 4.04, "PBEsol": 3.53, "LDA": 3.53, "HSE06": 5.17}, "last_filled_and_first_empty_levels'_shifts_from_the_polar_phase_eV": {"HSE06": [0.08, -0.14]}}, "tetragonal (P4₂/nmc)": {"search": "PET-MAD relaxed 75 starts, of which 75 kept this phase, and r²SCAN+rVV10 refined 4.", "r²SCAN+rVV10": {"a_b_c_A": [5.207, 5.062, 5.07], "volume_per_cation_site_A3": 33.41, "by_element": {"Si": {"coordination": 4.0, "bond_A": 1.676, "bader_charge_e": 3.3}, "Zr": {"coordination": 6.5, "bond_A": 2.14, "bader_charge_e": 2.7}, "O": {"coordination": 3.0, "bond_A": 2.08, "bader_charge_e": -1.37}}, "rms_shift_from_the_pure_phase_A": 0.23, "share_of_Hf_and_Zr_with_eight_bonds_of_those_that_vacancies_allow": 0.8}, "r²SCAN": {"a_b_c_A": [5.231, 5.071, 5.082]}, "PBEsol": {"a_b_c_A": [5.187, 5.051, 5.059]}, "LDA": {"a_b_c_A": [5.084, 5.039, 5.014]}, "gap_eV": {"r²SCAN+rVV10": 4.56, "r²SCAN": 4.57, "PBEsol": 4.04, "LDA": 4.08, "HSE06": 5.73}, "last_filled_and_first_empty_levels'_shifts_from_the_polar_phase_eV": {"HSE06": [-0.16, 0.18]}}, "non-polar orthorhombic (Pbcn)": {"search": "PET-MAD relaxed 27 starts, of which 0 kept this phase, and r²SCAN+rVV10 refined 2.", "not_found": "In r²SCAN+rVV10 it relaxed to a structure nearer to the tetragonal phase. It ended 0.23 Å rms from the pure tetragonal phase, with 0 atoms over 0.7 Å from its sites, and 8% of the way to the antipolar phase. That end lies at -48.0 meV per formula unit from the polar phase."}}, "r²SCAN+rVV10_structure_of_the_polar_phase": {"cell_A": [[10.516, 0.0, 0.0], [0.0, 10.04, 0.0], [0.0, 0.0, 10.157]], "fractional_positions": {"Si": "0.0279 0.9754 0.0375; 0.2770 0.2750 0.5382", "Zr": "0.0193 0.0133 0.4857; 0.9838 0.2294 0.2311; 0.9814 0.2432 0.7475; 0.0166 0.5103 0.9999; 0.0107 0.4959 0.5092; 0.9833 0.7268 0.2577; 0.9874 0.7572 0.7514; 0.2380 0.0103 0.2464; 0.2333 0.0256 0.7350; 0.2623 0.2384 0.9883; 0.2343 0.4977 0.2530; 0.2311 0.5206 0.7554; 0.2608 0.7479 0.0053; 0.2656 0.7399 0.5003; 0.5148 0.0094 0.9941; 0.5132 0.0096 0.4948; 0.4781 0.2328 0.2504; 0.4890 0.2438 0.7462; 0.5130 0.5092 0.9979; 0.5136 0.5061 0.5015; 0.4839 0.7364 0.2508; 0.4821 0.7463 0.7500; 0.7327 0.0027 0.2439; 0.7348 0.0135 0.7445; 0.7640 0.2389 0.9927; 0.7685 0.2391 0.4896; 0.7309 0.5008 0.2477; 0.7377 0.5155 0.7505; 0.7649 0.7479 0.0046; 0.7660 0.7411 0.4985", "O": "0.1222 0.1207 0.0959; 0.1073 0.1288 0.3464; 0.1535 0.1657 0.5896; 0.1324 0.1683 0.8465; 0.0671 0.4019 0.1775; 0.1886 0.3886 0.4542; 0.0640 0.4201 0.6929; 0.1871 0.4198 0.9369; 0.1334 0.6393 0.1321; 0.1136 0.6244 0.3822; 0.1319 0.6555 0.6314; 0.1144 0.6552 0.8804; 0.0624 0.8975 0.1786; 0.1835 0.9034 0.4246; 0.0663 0.9290 0.6772; 0.1655 0.9239 0.9478; 0.3805 0.1055 0.1146; 0.3786 0.0836 0.3608; 0.3786 0.1280 0.6099; 0.3697 0.1030 0.8647; 0.3090 0.3281 0.1833; 0.4150 0.3242 0.4496; 0.3128 0.3478 0.6826; 0.4315 0.3402 0.9266; 0.3803 0.6004 0.1271; 0.3649 0.5965 0.3777; 0.3822 0.6077 0.6282; 0.3640 0.6117 0.8782; 0.3144 0.8343 0.1861; 0.4375 0.8301 0.4360; 0.3141 0.8476 0.6800; 0.4257 0.8423 0.9319; 0.6332 0.1394 0.1210; 0.6180 0.1432 0.3708; 0.6351 0.1486 0.6206; 0.6130 0.1464 0.8719; 0.5601 0.4060 0.1812; 0.6722 0.4033 0.4257; 0.5664 0.4154 0.6828; 0.6839 0.4112 0.9276; 0.6333 0.6398 0.1240; 0.6155 0.6394 0.3744; 0.6329 0.6463 0.6237; 0.6139 0.6477 0.8753; 0.5648 0.9036 0.1752; 0.6828 0.9099 0.4292; 0.5600 0.9180 0.6826; 0.6829 0.9116 0.9271; 0.8959 0.0789 0.1013; 0.8647 0.1016 0.3614; 0.8883 0.1105 0.6119; 0.8544 0.1249 0.8554; 0.8118 0.3263 0.1774; 0.9337 0.3368 0.4185; 0.8199 0.3540 0.6631; 0.9317 0.3459 0.9273; 0.8827 0.5973 0.1283; 0.8614 0.5988 0.3791; 0.8870 0.6143 0.6285; 0.8673 0.6225 0.8777; 0.8133 0.8279 0.1904; 0.9359 0.8370 0.4319; 0.8169 0.8439 0.6820; 0.9376 0.8661 0.9480"}}, "run_times": ["one phase's search with PET-MAD, and its r²SCAN+rVV10 relaxations in our DFT code, 5 runs (96 atoms): 349 to 561 s each on 4 vCPUs (AMD EPYC).", "one phase's search with PET-MAD, and its r²SCAN+rVV10 relaxations in our DFT code, 5 runs (96 atoms): 402 to 1,881 s each on 8 vCPUs (AMD EPYC, Intel Xeon).", "tighter r²SCAN+rVV10 relaxations of the phases in our DFT code, 4 runs (96 atoms): 50 to 72 s each on 8 vCPUs (Intel Xeon).", "r²SCAN+rVV10 single points in our DFT code, with a search for lower electronic states and Bader charges (96 atoms): 1,372 s on 8 vCPUs (Intel Xeon).", "the phases, bands and saddle relaxed again in r²SCAN, in our DFT code, with steps from PET-MAD (96 atoms): 1,812 s on 8 vCPUs (AMD EPYC).", "tighter r²SCAN relaxations of the phases in our DFT code (96 atoms): 516 s on 8 vCPUs (Intel Xeon).", "r²SCAN single points in our DFT code, with a search for lower electronic states (96 atoms): 1,204 s on 8 vCPUs (Intel Xeon).", "the phases, bands and saddle relaxed again in PBEsol, in our DFT code, with steps from PET-MAD (96 atoms): 9,105 s on 8 vCPUs (Intel Xeon).", "tighter PBEsol relaxations of the phases in our DFT code (96 atoms): 359 s on 8 vCPUs (Intel Xeon).", "PBEsol single points in our DFT code, with a search for lower electronic states (96 atoms): 156 s on 8 vCPUs (Intel Xeon).", "the phases, bands and saddle relaxed again in LDA, in our DFT code, with steps from PET-MAD (96 atoms): 1,610 s on 8 vCPUs (Intel Xeon).", "tighter LDA relaxations of the phases in our DFT code (96 atoms): 249 s on 8 vCPUs (Intel Xeon).", "LDA single points in our DFT code, with a search for lower electronic states (96 atoms): 234 s on 8 vCPUs (Intel Xeon).", "HSE06 single points in our DFT code, with a search for lower electronic states (96 atoms): 1,948 s on 16 vCPUs (Intel Xeon)."]}